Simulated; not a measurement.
{"formula": "TiRu4Si3", "space_group": "Pmmm", "property": "band gap", "method": {"name": "HSE06, without phonons or spin–orbit coupling", "program": "dft", "known_error": "In our tests HSE06 closed several narrow gaps, of up to 0.3 eV, and an optical one of 0.75 eV. A zero can also be false where the real crystal has a lower symmetry."}, "values": {"band_gap_eV": 0.0}, "structure": {"cell": {"a": 2.969, "b": 4.16, "c": 8.294}, "sites": [["Ti", "1a", 0, 0, 0], ["Ru", "1f", 0.5, 0.5, 0], ["Ru", "1h", 0.5, 0.5, 0.5], ["Ru", "2s", 0.5, 0, 0.2577], ["Si", "1c", 0, 0, 0.5], ["Si", "2r", 0, 0.5, 0.2493]], "relaxed_in": "r²SCAN", "starting_structure": "a calculated one from the Alexandria database"}, "ground_state": {"method": "r²SCAN", "program": "dft", "energy_above_hull_meV_per_atom": 62, "band_gap_eV": 0.0, "magnetic_order": "none"}, "notes_on_the_results": {"notes": ["The valence and conduction bands overlap, by at least 0.65 eV."]}, "run_times": {"this_property": ["HSE06 single point with band energies (8 atoms, 180 k-points, bands at 11 k-points): 20 s on 16 vCPUs (AMD EPYC)."]}}